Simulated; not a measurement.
{"formula": "Nb2Co2GaSb", "space_group": "I-42d", "property": "large polarons", "method": {"name": "r²SCAN, by Fröhlich's model and Feynman's solution of it, from the band masses, the Born charges and the vibrations at Γ", "program": "dft", "known_error": "In our tests on six simple semiconductors and halides, the electrons' coupling lay within 20% of the value that follows from measurements in five (listed by Devreese, arXiv:cond-mat/0004497) and was half of it in CuCl (whose measured phonon we took from memory), and holes, edges of d or f bands and compounds of Pb, Bi or Po weren't tested."}, "notes": ["Spin–orbit coupling is left out. Where an edge is made of the levels of Sb, other than s levels, it can change that carrier's mass severalfold, and the other values change with the mass.", "Masses are in electron masses, at the polar phonons' energy from each band edge, and α is the Fröhlich coupling. The model leaves out short-range forces, which can trap a carrier whatever its α.", "Here k is in the reciprocal vectors of the cell that is given.", "The remaining notes are on the crystal's structure and ground state.", "r²SCAN puts the magnetic metals Cr, Fe and Co too low in energy beside many of their compounds, so one that has been made can seem unstable, most of all where that element is among its competing phases.", "In an intermetallic compound, boride, carbide or silicide of a transition metal, the gap in r²SCAN can be too wide as well as too narrow."], "caution": "Some of these results are doubtful; see the notes after them.", "values": {"electron_frohlich_coupling": null, "electron_polaron_binding_meV": null, "electron_polaron_mass_m_e": null, "hole_frohlich_coupling": 0.243, "hole_polaron_binding_meV": 9.8, "hole_polaron_mass_m_e": 0.65, "mean_longitudinal_polar_phonon_meV": 40}, "structure": {"cell": {"a": 5.817, "c": 11.602}, "sites": [["Nb", "8c", 0, 0, 0.2428], ["Co", "8d", 0.2483, 0.25, 0.125], ["Ga", "4a", 0, 0, 0], ["Sb", "4b", 0, 0, 0.5]], "relaxed_in": "r²SCAN", "starting_structure": "a calculated one from the Open Quantum Materials Database"}, "ground_state": {"method": "r²SCAN", "program": "dft", "energy_above_hull_meV_per_atom": 15, "magnetic_order": "none"}, "notes_on_the_results": {"notes": ["ε∞ is 21.74 and ε₀ is 33.8, and 1/ε∞ − 1/ε₀, as a mean over directions, is 0.0164. The longitudinal polar modes that screen most lie at about 41 meV.", "Electrons, at Γ: the conductivity mass is 0.34, and α uses ⟨√m⟩² = 0.37. Summed over the polar modes, α is 0.18, and with a mean phonon of 40 meV the length √(ħ/2mω) is 16.1 Å. The polaron is bound by 7.3 meV, and its mass is 0.35. With the band's anisotropy, the coupling is taken to add to the polaron's mass as α = 0.22 would in a round band. By direction and band, the masses run from about 0.20 to 1.2 or more, so one mass stands for them only roughly. None of these numbers for the electrons counts as a value, since in r²SCAN another valley at a point near k = (0, 0, 0.96), or a flat stretch of the band, lies within 0.05 eV of their edge, and the model leaves that out.", "Holes, at Γ: the conductivity mass is 0.62, and α uses ⟨√m⟩² = 0.65, over 2 bands. Summed over the polar modes, α is 0.24, and with a mean phonon of 40 meV the length √(ħ/2mω) is 12.1 Å. The polaron is bound by 9.8 meV, and its mass is 0.65. By direction and band, the masses run from about 0.37 to 1.5 or more, so one mass stands for them only roughly.", "With so narrow a calculated gap, ε∞ and a light band's mass can be far off, and the polarons' values with them.", "The remaining notes are on the crystal's structure and ground state.", "The crystal lies 15 meV per atom above another structure of this formula, one from our own calculations in space group R3m."]}, "run_times": {"this_property": ["r²SCAN DFPT Γ-point phonons, permittivity and Born charges with their ground state (12 atoms, 147 k-points, further k-points of its own for the field's response): 2.4 min on 16 vCPUs (Intel Xeon).", "r²SCAN single point with band energies, 6 runs (12 atoms, 147 k-points): from 23 s (bands at 18 k-points) to 58 s (bands at 49 k-points) on 4 vCPUs (Intel Xeon), summing to 3.4 min.", "Together these used 52 vCPU-minutes."]}}